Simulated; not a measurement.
{"formula": "Er2Mg3Ru", "space_group": "P4/mmm", "property": "plasma frequency and Fermi velocity", "method": {"name": "r²SCAN", "program": "Our DFT code and BoltzTraP2 26.3.1", "known_error": "In our tests on 28 metals, its plasma frequencies missed the measured ones by 13% in the median and were mostly too high, most of all in the magnets Fe and FeSn, at 1.7 and 2.6 times the measured."}, "notes": ["BoltzTraP2 interpolated the bands from 360 irreducible k-points. The sums over the Fermi surface are at 300 K, without spin–orbit coupling. The plasma frequency is Drude's, unscreened. All electrons are taken to have one mean free path λ, which isn't calculated. Correlations that make electrons heavier are left out.", "The remaining notes are on the crystal's structure and ground state.", "Er is calculated as trivalent, with its 4f electrons held in the core, so their moment and levels are left out. Its PAW file is pslibrary's, regenerated with an added f projector that was set by agreement with VASP."], "structure": {"cell": {"a": 3.357, "c": 12.263}, "sites": [["Er", "2g", 0, 0, 0.3675], ["Mg", "1a", 0, 0, 0], ["Mg", "2h", 0.5, 0.5, 0.1627], ["Ru", "1d", 0.5, 0.5, 0.5]], "relaxed_in": "r²SCAN", "starting_structure": "a calculated one from the Materials Project"}, "values": {"plasma_frequency_eV": 4.85, "rms_fermi_velocity_1e5_m_per_s": 7.19, "resistivity_times_mean_free_path_1e-16_ohm_m2": 16.0, "lowest_plasma_frequency_eV": 4.8, "highest_plasma_frequency_eV": 4.96, "resistivity_times_mean_free_path_along_best_axis_1e-16_ohm_m2": 14.3, "resistivity_times_mean_free_path_along_worst_axis_1e-16_ohm_m2": 17.0}, "ground_state": {"method": "r²SCAN", "program": "our DFT code", "energy_above_hull_meV_per_atom": 0, "magnetic_order_without_4f_moments": "none"}, "notes_on_the_results": {"notes": ["The plasma frequency is 4.80 eV in the ab plane and 4.96 along c, with a root mean square of 4.85. On their own k-mesh, these sums have 0.40 states per eV and atom at the Fermi level.", "The resistivity times λ is 17.0 × 10⁻¹⁶ Ω m² in the ab plane and 14.3 along c, with a harmonic mean of 16.0."]}, "run_times": {"this_property": ["Our DFT code, r²SCAN single point with band energies, 2 runs (6 atoms, 324 k-points): 12 s (bands at 70 k-points) and 14 s (bands at 162 k-points) on 4 vCPUs (AMD EPYC).", "Our DFT code, r²SCAN single point with band energies, 3 runs (6 atoms, 324 k-points): from 9 s to 10 s (both of those: bands at 320 k-points) on 16 vCPUs (AMD EPYC), summing to 29 s.", "BoltzTraP2, band interpolation and Boltzmann transport, 3 runs (6 atoms): from 12 s (6 bands, 70 irreducible k-points) to 13 s (4 bands, 360 irreducible k-points) on 4 vCPUs (Intel Xeon), summing to 38 s.", "Together these used 12 vCPU-minutes."]}}